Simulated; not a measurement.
{"formula": "CaYCuTeSe2", "space_group": "Cmcm", "property": "point defect", "of": {"defect": "Mg on Y's site"}, "method": {"name": "r²SCAN+rVV10 supercell at one k-point, searched from several starting structures in PBEsol, corrected for its size, and set against HSE06's band edges", "program": "VASP 6.6.1, with our DFT code for the band edges and the permittivity, and pydefect 0.10.1 for the correction", "known_error": "Twenty-four acceptors' levels were 0.26 eV from measured ones on average, and mostly too deep; formation energies were 0.5 eV off for Schottky and Frenkel pairs, nearly all in halides, and a like calculation of neutral oxygen vacancies was 0.8 eV off."}, "notes": ["Charges from +1 to −1 were calculated, in a supercell of 60 atoms whose images lie 11.1 Å apart. There, at one mean-value k-point, away from Γ, VASP relaxed eight defect structures with PBEsol, and then, with r²SCAN+rVV10, the best at each charge that the defect held. A relaxation stops, often at its first step in the second functional, once it is predicted to gain under 4 meV more in the first or 8 meV in the second, and that gain is counted. One that runs out of steps may have up to 50 meV left. The size correction (after Kumagai and Oba) uses a static permittivity of 13.1 to 17.3 by axis.", "Only the nearest neighbours are listed, so longer bonds may be left out.", "The remaining notes are on the crystal's structure and ground state.", "r²SCAN+rVV10 puts Cu's and Ag's filled d levels too high, so such a compound's gap is typically 0.6 to 1.1 eV too narrow, and can close."], "caution": "Some of these results are doubtful; see the notes after them.", "structure": {"cell": {"a": 4.034, "b": 13.549, "c": 11.07}, "sites": [["Ca", "4c", 0, 0.2187, 0.25], ["Y", "4a", 0, 0, 0], ["Cu", "4c", 0, 0.5242, 0.25], ["Te", "4c", 0, 0.9013, 0.25], ["Se", "8f", 0, 0.3648, 0.5766]], "relaxed_in": "r²SCAN+rVV10", "starting_structure": "a calculated one from the Open Quantum Materials Database"}, "values": {"host_band_gap_eV": 1.47, "stable_charges": [0, -1], "transition_levels": [{"charges": "0/-1", "above_valence_band_eV": 0.03, "below_conduction_band_eV": 1.44, "kind": "shallow acceptor"}], "formation_energy_with_fermi_level_at_valence_band_top_eV": {"0": 1.16, "-1": 1.19}, "formation_energy_with_fermi_level_in_mid_gap_eV": 0.46, "growth_for_these_energies": {"favours_the_defect": "most", "chemical_potentials_from_elements_at_0_K_eV": {"Mg": -1.93, "Y": -3.97}, "in_equilibrium_with": ["the phases into which the crystal would decompose, in its place", "elemental Cu", "solid CaTe from the Materials Project", "solid Cu₇Te₄ from OQMD", "solid CaY₂Se₄ (structure by analogy)", "solid CaSe from the Materials Project", "solid MgSe from the Materials Project"]}}, "ground_state": {"method": "r²SCAN+rVV10", "program": "our DFT code", "energy_above_hull_meV_per_atom": 41, "magnetic_order": "none"}, "notes_on_the_results": {"notes": ["Aligned by the mean electrostatic potential, HSE06's valence-band top lies 0.36 eV below r²SCAN+rVV10's, and its conduction-band bottom 0.11 eV above r²SCAN+rVV10's, whose gap is 1.00 eV with the supercell's settings. These values leave out spin–orbit coupling, which narrows the ground state's gap by 0.07 eV. Unless it is said below, a deep level stays put while those edges move, so its depth changes by that edge's shift.", "The level (0/−1) is shallow: no deeper state of its hole was found by a search that began in PBEsol, and a hydrogen-like model with a calculated band mass of 0.56 free-electron masses binds it by roughly 0.032 eV.", "At a charge of −1, it has 4 Se at 2.80 Å, 2 Te at 3.00 Å and 4 Cu at 3.51 Å, where Y had 4 Se at 2.85 Å, 2 Te at 3.07 Å and 4 Cu at 3.44 Å.", "These energies put the crystal 41 meV per atom above its competing phases of other formulas, so it is taken as level with them, which narrows the chemical potentials' range or fixes them.", "With the Fermi level less than 0.28 eV below the conduction-band bottom its energy is below zero, so it would form until it had pushed the Fermi level back."]}, "run_times": {"this_property": ["Our DFT code, r²SCAN single point, 2 runs (12 atoms): 12 s (40 k-points) and 36 s (144 k-points) on 4 vCPUs (AMD EPYC).", "Our DFT code, r²SCAN single point with band energies, 2 runs (12 atoms, 40 k-points): 16 s (bands at 4 k-points) and 27 s (bands at 52 k-points) on 4 vCPUs (AMD EPYC).", "Our DFT code, HSE06 single point with band energies (12 atoms, 81 k-points, bands at 1 k-point): 2.6 min on 16 vCPUs (AMD EPYC).", "Our DFT code, r²SCAN single point with band energies (12 atoms, 96 k-points, bands at 4 k-points): 21 s on 4 vCPUs (Intel Xeon).", "Our DFT code, r²SCAN DFPT Γ-point phonons, permittivity and Born charges with their ground state (12 atoms, 96 k-points, further k-points of its own for the field's response): 2.7 min on 16 vCPUs (Intel Xeon).", "pydefect, finite-size charge corrections, 8 runs: 2 s each on 4 vCPUs (AMD EPYC), summing to 16 s.", "Its runs, timed or not, include those on the perfect crystal, and any on an element, but not those behind its hull of competing phases."]}}